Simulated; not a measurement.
{"formula": "Cs2Ni3S4", "space_group": "Fmmm", "property": "refractive index and optical absorption", "method": {"name": "r²SCAN by independent particles, moved to HSE06's gap, without excitons, local fields, phonons or spin–orbit coupling", "program": "dft"}, "notes": ["The onsets share the error of HSE06's gap. In our tests on eight compounds of Cr, Fe, Co or Ni without moments, HSE06's gap was always wider than the measured one, by 0.5 to 2.3 eV, about as much as it lay above plain r²SCAN's.", "Coordinates of k are in the reciprocal axes of the conventional cell.", "The remaining notes are on the crystal's structure and ground state.", "The gap in r²SCAN is typically 20 to 30% too narrow, by our tests."], "caution": "Some of these results are doubtful; see the notes after them.", "values": {"refractive_index_at_long_wavelengths": 2.34, "electronic_permittivity": 5.46, "refractive_index_at_589_nm": 2.53, "refractive_index_at_589_nm_by_polarisation": {"along a": 2.61, "along b": 2.59, "along c": 2.39}, "birefringence_at_long_wavelengths": 0.187, "birefringence_at_589_nm": 0.219, "abbe_number": null, "onset_of_direct_absorption_at_1_per_μm_eV": 2.83, "onset_above_band_gap_eV": 0.41, "onset_of_direct_absorption_at_10_per_μm_eV": 2.99, "direct_absorption_at_589_nm_per_μm": 0, "efficiency_of_an_ideal_solar_cell_0.5_μm_thick_by_direct_absorption_percent": 5.5}, "structure": {"cell": {"a": 5.916, "b": 10.046, "c": 14.872}, "sites": [["Cs", "8i", 0, 0, 0.337], ["Ni", "4a", 0, 0, 0], ["Ni", "8e", 0.25, 0.25, 0], ["S", "16m", 0, 0.1676, 0.0953]], "relaxed_in": "r²SCAN", "starting_structure": "a calculated one from the Materials Project"}, "ground_state": {"method": "r²SCAN", "program": "dft", "energy_above_hull_meV_per_atom": 0, "magnetic_order": "none"}, "notes_on_the_results": {"notes": ["The shift to HSE06's gap, of 1.48 eV, is probably set by d or f levels. It would then be false for the other transitions, and this spectrum far from the real one.", "Every transition is moved up by 1.48 eV, which makes the least direct gap 2.80 eV, as in HSE06. The band gap in HSE06 is 2.42 eV, and without phonons nothing is absorbed between the two.", "The transition across r²SCAN's least direct gap, at a point near k = (0.17, 0.62, 1), is weak: its Kane energy 2|p|²/m is 0.01 eV, as a mean over polarisations (0.00 along a, 0.00 along b and 0.04 along c). No transition at that point up to 3.0 eV higher has a mean Kane energy of 1 eV.", "Some polarisation reaches 1 per μm at 2.80 eV, and at 3.44 eV all of them do, a spread of 0.64 eV. By axis, it is first reached at 3.44 eV along a, 3.44 eV along b and 2.80 eV along c.", "Up to 10 eV, the mean ε₂, smoothed, has 6 peaks, of which the lowest in energy and the most prominent are 2.4 at 3.1 eV, 11 at 3.7 eV, 6.0 at 6.0 eV and 5.8 at 8.1 eV.", "The mean index rises by 0.2147 from 656 to 486 nm, for an Abbe number of 7.1, which doesn't count, since with phonons the crystal would absorb some of that light across its indirect gap.", "Sunlight (AM1.5G) offers 7.2 mA/cm² above the band gap of 2.42 eV, of which a film 500 nm thick on a mirror, with no reflection at its front, absorbs 2.9 by direct transitions. With only the radiative loss of a perfect absorber with that gap, a film's efficiency would be 5.5%. With so indirect a gap a real film also absorbs with a phonon's help, as silicon does, and could be far more efficient. That is as uncertain as the absorption near the edge.", "The shift exceeds the gap that it corrects, so the strength of the absorption near the edge is uncertain."], "on_the_method": {"known_error": "In our test on pyrite, in which so large a shift was set by d levels, this method put the edge of absorption over 1 eV too high."}}, "run_times": {"this_property": ["HSE06 single point with band energies (9 atoms, 75 k-points, bands at 9 k-points): 27 s on 16 vCPUs (AMD EPYC).", "r²SCAN single point with independent-particle optics, 2 runs (9 atoms, 84 k-points): 14 s (1 k-point for the optics, 29 empty bands) and 3.8 min (56 empty bands) on 4 vCPUs (AMD EPYC).", "Together these used 23 vCPU-minutes."]}}